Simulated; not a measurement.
{"formula": "AlWO4", "space_group": "C2/m", "property": "point defect", "of": {"defect": "F on O's site", "site": ["O", "8j", 0.1503, 0.2539, 0.3021]}, "method": {"name": "r²SCAN supercell at one k-point, searched from several starting structures in PBEsol, corrected for its size, and set against HSE06's band edges", "program": "VASP 6.6.1, with our DFT code for the band edges and the permittivity, and pydefect 0.10.1 for the correction", "known_error": "Twenty donors' levels were 0.15 eV from measured ones on average, but the seven deeper than 0.1 eV were 0.4 off and the worst 1.4; formation energies were 0.5 eV off for Schottky and Frenkel pairs, nearly all in halides, and a like calculation of neutral oxygen vacancies was 0.8 eV off."}, "notes": ["Only the nearest neighbours are listed, so longer bonds may be left out.", "The remaining notes are on the crystal's structure and ground state.", "The gap in r²SCAN is typically 20 to 30% too narrow, by our tests."], "values": {"host_band_gap_eV": 2.34, "stable_charges": [1, 0], "further_charges_may_be_stable": true, "transition_levels": [{"charges": "+1/0", "above_valence_band_eV": 1.59, "below_conduction_band_eV": 0.75, "kind": "electron localised at the defect"}], "formation_energy_with_fermi_level_at_valence_band_top_eV": {"+1": -1.22, "0": 0.37}, "formation_energy_with_fermi_level_in_mid_gap_eV": -0.05, "growth_for_these_energies": {"favours_the_defect": "most", "chemical_potentials_from_elements_at_0_K_eV": {"F": -3.95, "O": -3.15}, "in_equilibrium_with": ["elemental W", "solid WO₂ from the Materials Project", "solid AlF₃ from the Materials Project"]}, "unpaired_electrons": {"+1": 0, "0": 1}, "capture_of_a_carrier": {"charge_before": 0, "captures": "hole", "zero_phonon_line_eV": 1.59, "relaxation_energy_eV": 0.65, "mean_phonon_energy_meV": 84, "huang_rhys_factor": 7.8, "classical_barrier_to_nonradiative_capture_eV": 0.34, "emission_peak_if_radiative_eV": 0.94, "emission_width_at_300_K_eV": 0.57}}, "structure": {"cell": {"a": 9.112, "b": 5.72, "c": 4.56, "beta": 92.32}, "sites": [["Al", "4i", 0.2395, 0, 0.511], ["W", "4g", 0, 0.2721, 0], ["O", "4i", 0.0978, 0, 0.8001], ["O", "4i", 0.3851, 0, 0.2226], ["O", "8j", 0.1503, 0.2539, 0.3021]], "relaxed_in": "r²SCAN", "starting_structure": "a measured one from the Crystallography Open Database"}, "ground_state": {"method": "r²SCAN", "program": "our DFT code", "energy_above_hull_meV_per_atom": 0, "magnetic_order": "none"}, "notes_on_the_results": {"notes": ["Charges from +1 to −1 were calculated, in a supercell of 96 atoms whose images lie 10.8 Å apart. There, at one mean-value k-point, away from Γ, VASP relaxed ten defect structures with PBEsol, and then, with r²SCAN, the best at each charge that the defect held. A relaxation stops, often at its first step in the second functional, once it is predicted to gain under 4 meV more in the first or 8 meV in the second, and that gain is counted. One that runs out of steps may have up to 50 meV left. The size correction (after Kumagai and Oba) uses a static permittivity of 9 to 31 by axis. Of three sites it is on the one that is lowest at a charge of +1, by 0.10 and 0.59 eV in PBEsol. Its other charges were started only there, and on another site its levels may differ.", "Aligned by the mean electrostatic potential, HSE06's valence-band top lies 0.64 eV below r²SCAN's, and its conduction-band bottom 0.28 eV above r²SCAN's, whose gap is 1.41 eV with the supercell's settings. These values leave out spin–orbit coupling, which narrows the ground state's gap by 0.02 eV. Unless it is said below, a deep level stays put while those edges move, so its depth changes by that edge's shift.", "At the level (+1/0) the electron is localised on a bonded pair of W that were 2.61 Å apart. Its energy is taken from the orbital that it fills, in the distorted cell with that orbital empty, since r²SCAN would spread it out, and moves with the conduction-band bottom from r²SCAN to HSE06. It isn't known whether the defect can turn negative, since no starting structure put a second electron into the first one's distortion.", "At a charge of +1, it has 2 Al at 1.97 Å and 1 W at 2.13 Å, where O had 2 Al at 1.91 Å and 1 W at 1.91 Å. At a charge of 0 the defect has the localised electron. It is shared by two W that were already bonded, and hold 40% and 23% of its orbital. Their bond shortens from 2.61 to 2.51 Å. The first W's 5 bonds to O, of 1.80 to 1.99 Å, lengthen by between 0.00 and 0.05 Å, and its bond to F, of 2.13 Å, hardly changes.", "At a charge of 0 the defect can capture a hole from the valence-band top, which frees 1.59 eV. The atoms then move, by 1.2 amu^½ Å in mass-weighted distance, and give 0.65 eV to phonons, so the emission peaks at 0.94 eV. Of that relaxation, 0.25 eV is the correction for the cell's size, mostly for the ions' polarisation beyond it. The motion and its forces are only those within the cell. By the forces that set off that motion, the phonons' mean energy is 84 meV, and so the Huang–Rhys factor is 7.8. That makes the band 0.55 eV wide at half its height in the cold, and 0.57 eV at 300 K. The two states' parabolas cross 0.34 eV up, which is the classical barrier to capture without light. Any error in HSE06's gap passes into these energies. Stiff modes rule the phonons' mean energy, so the Huang–Rhys factor is a lower bound. The hole is taken from its band's edge, though by this method it first traps itself in this crystal, by perhaps 0.91 eV, which would lower the zero-phonon line by as much. In our tests in GaN, this method's emission peaks were 0.15 to 0.9 eV too low.", "By this method an electron also traps itself in the perfect crystal, by 0.41 eV, so no more than the rest of its depth binds it to the defect.", "F₂ and O₂ are taken as no richer than at 1000 K and 1 bar, and all else is at 0 K. With the Fermi level less than 1.22 eV above the valence-band top its energy is below zero, so it would form until it had pushed the Fermi level back."]}, "run_times": {"this_property": ["Our DFT code, r²SCAN single point (12 atoms, 80 k-points): 4 s on 4 vCPUs (AMD EPYC).", "Our DFT code, HSE06 single point with band energies (12 atoms, 126 k-points, bands at 4 k-points): 43 s on 16 vCPUs (AMD EPYC).", "Our DFT code, r²SCAN single point with band energies (12 atoms, 189 k-points, bands at 4 k-points): 7 s on 4 vCPUs (AMD EPYC).", "Our DFT code, r²SCAN DFPT Γ-point phonons, permittivity and Born charges with their ground state (12 atoms, 192 k-points, 256-point k-mesh for the field's response in a reduced basis): 5.9 min on 16 vCPUs (AMD EPYC).", "pydefect, finite-size charge corrections, 18 runs: 2 to 4 s each on 4 vCPUs (AMD EPYC), summing to 48 s.", "Its runs, timed or not, include those on the perfect crystal, and any on an element, but not those behind its hull of competing phases."]}}